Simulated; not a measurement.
{"formula": "BeZnSi2P4", "space_group": "I-4", "property": "surface energy and band edges", "of": {"face": "(1 1 0)", "terminations": ["BeSiP2, with ZnSiP2 at 1.85 Å beneath it as cut", "ZnSiP2, with BeSiP2 at 1.85 Å beneath it as cut"]}, "method": {"name": "r²SCAN on a slab, with HSE06 for the band edges that are marked so", "program": "dft", "known_error": "In our tests on ten faces, ionisation energies were on average 0.4 eV off in HSE06 and 0.8 in r²SCAN, and up to 1.1 and 1.7 too low (MgO), and seven faces' affinities 0.3 and 0.4 eV off on average, and up to 0.9 and 1.2; the surface energy is untested."}, "notes": ["The band edges are the crystal's own, and leave out the face's states in the gap, which either side may hold.", "The cut breaks 5.2 Si–P (2.25 to 2.26 Å), 2.6 Be–P (2.20 Å) and 2.6 Zn–P (2.34 Å) bonds per nm², for the two new faces together.", "The slab's two sides differ, so its energy and stress are their means, and any pair of numbers is in the order of the terminations.", "The slab is bare and stoichiometric. A learned potential (PET-OMat) chose its cut and starting positions, from which r²SCAN relaxed it, with its middle held. A reconstruction may have been missed.", "The remaining notes are on the crystal's structure and ground state.", "The gap in r²SCAN is typically 20 to 30% too narrow, by our tests."], "values": {"mean_surface_energy_J_per_m2": 1.07, "ionisation_energy_eV": [5.8, 5.66], "electron_affinity_eV": [4.23, 4.1], "ionisation_energy_hse06_eV": [6.07, 5.91], "electron_affinity_hse06_eV": [4.11, 3.95], "empty_surface_states_below_conduction_bottom_eV": 0.7, "mean_tensile_surface_stress_averaged_over_directions_N_per_m": 0.8, "outer_atoms_move_out_from_slab_middle_A": [{"P": {"least": 0.12, "greatest": 0.33}, "Be": -0.4, "Si": -0.42}, {"P": {"least": 0.04, "greatest": 0.25}, "Zn": -0.37, "Si": -0.44}]}, "structure": {"cell": {"a": 5.242, "c": 10.356}, "sites": [["Be", "2a", 0, 0, 0], ["Zn", "2c", 0, 0.5, 0.25], ["Si", "2b", 0, 0, 0.5], ["Si", "2d", 0, 0.5, 0.75], ["P", "8g", 0.2372, 0.2519, 0.8803]], "relaxed_in": "r²SCAN", "starting_structure": "a calculated one from the Open Quantum Materials Database", "slab": {"atoms": 40, "thickness_A": 18.5, "surface_cell": {"a": 6.37, "b": 6.37, "gamma": 108.8}}}, "ground_state": {"method": "r²SCAN", "program": "dft", "energy_above_hull_meV_per_atom": 10, "magnetic_order": "none"}, "run_times": {"this_property": ["The learned potential PET-OMat, first guess at the structure, which DFT may not use (8 atoms): 10 s on 4 vCPUs (AMD EPYC).", "The learned potential PET-OMat, screening and relaxations of candidate slabs, 3 runs (at most 128 atoms): from 57 s (1 face) to 3.6 min (14 faces) on 16 vCPUs (AMD EPYC), summing to 5.5 min.", "r²SCAN single point, 26 runs: from 10 s (16 atoms, 72 k-points) to 4.8 min (80 atoms, 54 k-points, cell with vacuum) on 16 vCPUs, summing to 24 min.", "r²SCAN single point, 6 runs: from 6 s (8 atoms, 112 k-points) to 40 s (32 atoms, 16 k-points, cell with vacuum) on 4 vCPUs (AMD EPYC), summing to 1.7 min.", "r²SCAN relaxation in a fixed cell (24 atoms, 9 k-points, cell with vacuum, 6 steps): 32 s on 4 vCPUs (AMD EPYC).", "r²SCAN relaxation in a fixed cell, 8 runs (cell with vacuum): from 25 s (40 atoms, 9 k-points, 5 steps) to 2.6 min (80 atoms, 24 k-points, 5 steps) on 16 vCPUs (AMD EPYC), summing to 7.6 min.", "r²SCAN single point with band energies, 3 runs (cell with vacuum): from 36 s (40 atoms, 16 k-points, bands at 20 k-points) to 1.7 min (64 atoms, 18 k-points, bands at 22 k-points) on 16 vCPUs (AMD EPYC), summing to 3.6 min.", "r²SCAN single point with band energies, 2 runs (8 atoms, bands at 1 k-point): 9 s (75 k-points) and 9 s (4×4×4 k-mesh) on 4 vCPUs (AMD EPYC).", "HSE06 single point with band energies (8 atoms, 75 k-points, bands at 4 k-points): 15 s on 16 vCPUs (AMD EPYC).", "HSE06 single point, 4 runs (cell with vacuum): from 81 s (24 atoms, 4 k-points) to 31 min (48 atoms, 12 k-points) on 16 vCPUs (AMD EPYC), summing to 68 min.", "Together these used 29 vCPU-hours.", "These runs were for 6 cuts of its faces together."]}}